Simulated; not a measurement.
{"fragment": "SiH3OC(CH3)(CHC(CH3)(O))", "formula": "SiC5H10O2", "face": "ScSi(010)", "about": "Part of a network of reactions for the thermal atomic layer deposition of ScSi on itself. The slab was cut from the crystal at rev-vdW-DF2's lattice (a = 3.975, b = 9.870, c = 3.658 Å), and is 7.6 Å thick, with its lowest 50% of atoms held and Sc and Si outermost. In rev-vdW-DF2 it had the lowest surface energy of 26 endings of 9 low-index faces that aren't polar, each in its smallest cell, at chemical potentials midway between those of the film's equilibria with its two neighbouring solids. In rev-vdW-DF2's tests of this slab with Cl, CO and an adatom, a finer k-mesh than the energies' moved an energy of adsorption by up to 0.01 eV (0.6%), a wider cell (where the site was the same) by 0.007 eV (0.3%), and more held layers by 0.02 eV (1.1%), where the percentages are of those energies' mean size. Its low work function can bring the program's warning of density in the vacuum, but 7.5 Å more vacuum moved the energies of HN(CH₃)₂, CH₃ and Br by at most 0.001 eV (0.1% of their binding).", "method": "Plane-wave PAW DFT. rev-vdW-DF2 made the structures and vibrations, from starts that learned potentials proposed, and r²SCAN+rVV10, optB88-vdW and RPBE are single points on those structures. optB88-vdW is close kin to rev-vdW-DF2, so their agreement shows little, and RPBE has no dispersion, so it binds large fragments too weakly. A star marks what is adsorbed. Each fragment is alone in its cell on a clean face, where a film that grows is crowded and rough. Energies are electronic, with no zero-point energy unless they say so. The slab is Sc32Si32, with its lowest 32 atoms held, in a cell of 1.16 nm² by 25 Å, with a dipole correction. Its k-mesh is 2×2 shifted for structures and 3×3 for energies, which are extrapolated from a Gaussian smearing of 0.2 eV. Each energy had a search for lower electronic states. rev-vdW-DF2's also tested for a magnet, and the other methods have spin only where it found one. Free molecules and solids were relaxed in rev-vdW-DF2 too, in cells and meshes of their own, and each method has one cutoff for them and the slab. Atoms count as bonded within 1.22 times the sum of their covalent radii plus 0.1 Å, and hollows of different stacking aren't told apart. Wavenumbers are with the slab held still, so by the reduced mass the stretch of a bond to one of its atoms is too low, by up to about half where that atom is much the lighter.", "search": "The learned potential PET-MAD relaxed 112 starts, which were made by bringing the free molecule down onto the face, and as that could put its centre on the slab, 72 more that were docked. It then tried 96 changes to the lowest. Another learned potential relaxed 144 more starts. DFT relaxed 5 of the proposed structures.", "known_errors": ["Against 9 binding energies of H, O and small molecules on Ru, Rh and Ir, derived from measurements, the mean absolute error was 0.33 eV (29% of the mean size) in rev-vdW-DF2, 0.49 (43%) in r²SCAN+rVV10, 0.33 (29%) in optB88-vdW and 0.29 (25%) in RPBE. In rev-vdW-DF2, all of them were too strong. RPBE's error is mostly that of NH₃ and two alkanes, which it binds too weakly or not at all. In rev-vdW-DF2, 7 differences between them of over 0.2 eV (0.61 on average) were 25% off, and 100% had the right sign. So rev-vdW-DF2 missed our pass mark (0.2 eV and 25%, with differences under 50% off and 85% right in sign). Trends between faces are barely tested. No measured case had a halogen, a precursor or a large ligand, or was on Mo or a compound.", "A random 75 early fragments were searched again, about three times as hard and from another seed. In rev-vdW-DF2 that found a state over 0.1 eV lower (3% of a mean formation energy) in 6 of them, by at most 0.8 eV. The larger ones among them had had about 50 to 65 starts on PET-MAD, where later ones have 112."], "first_starts_that_became_something_else_on_PET-MAD": {"SiH2OC(CH3)(CHC(CH3)(O))* + H*": 9, "cyclo[C(CH3)(CHC(CH3)(O))OSiH3]*": 3, "acac* + SiH3*": 3}, "adsorption_energy_eV": {"reaction": "SiH3OC(CH3)(CHC(CH3)(O))(g) → SiH3OC(CH3)(CHC(CH3)(O))*", "rev-vdW-DF2": -3.48, "r²SCAN+rVV10": -3.62, "optB88-vdW": -3.61, "RPBE": -1.71, "range": "1.91 eV, 62% of their mean size (0.14 eV without RPBE)", "signs": "agree"}, "formation_energy_eV": {"reaction": "5 CH4(g) + 2 H2O(g) + SiH4(g) → SiH3OC(CH3)(CHC(CH3)(O))* + 9 H2(g)", "rev-vdW-DF2": 1.67, "r²SCAN+rVV10": 2.21, "optB88-vdW": 1.39, "RPBE": 4.5, "range": "3.11 eV, 127% of their mean size (0.82 eV without RPBE)", "signs": "agree"}, "desorption": {"about": "Whole, by detailed balance with an ideal gas, assuming that every collision sticks with no barrier, on 15 sites a nm². It may react sooner. The adsorbate's atoms vibrate harmonically on a rigid slab, with imaginary modes and those under 50 cm⁻¹ raised to that, which understates the entropy of what is loosely bound.", "°C": [200, 300, 400], "rev-vdW-DF2_zero_point_change_on_adsorbing_eV": -0.1, "free_energy_of_adsorption_at_10_Pa_eV": {"rev-vdW-DF2": [-2.0, -1.67, -1.35], "r²SCAN+rVV10": [-2.15, -1.82, -1.5], "optB88-vdW": [-2.13, -1.81, -1.48], "RPBE": [-0.23, 0.1, 0.42]}, "log10_rate_constant_per_s": {"rev-vdW-DF2": [-17.5, -10.9, -6.3], "r²SCAN+rVV10": [-19.0, -12.2, -7.4], "optB88-vdW": [-18.9, -12.1, -7.3], "RPBE": [1.4, 4.7, 6.9], "range": [20.4, 16.9, 14.3], "range_without_RPBE": [1.5, 1.3, 1.1]}}, "in_rev-vdW-DF2": {"bonded": "C to 1 Sc (×3); O to 1 Sc (×2); C to 2 Sc; H to 1 Sc (×3); Si to 2 Sc and 1 Si", "bonds_to_the_slab_Å": {"C5–Sc(s)": [2.79], "O6–Sc(s)": [2.01], "C7–Sc(s)": [2.44], "C9–Sc(s)": [2.42, 2.64], "C10–Sc(s)": [2.72], "H11–Sc(s)": [2.25], "O14–Sc(s)": [2.39], "Si15–Si(s)": [2.74], "Si15–Sc(s)": [2.78, 2.85], "H17–Sc(s)": [1.98], "H18–Sc(s)": [2.02]}, "own_bonds_Å": {"C1–C5": 1.5, "C5–O6": 1.33, "C5–C7": 1.39, "C7–C9": 1.47, "C9–C10": 1.52, "C9–O14": 1.44, "O14–Si15": 1.75, "Si15–H16": 1.51, "Si15–H17": 1.64, "Si15–H18": 1.71}, "bader_charge_e": -2.1, "bader_charges_e": {"C1": 0.02, "C5": 0.59, "O6": -1.22, "C7": -0.2, "C9": 0.12, "C10": -0.01, "O14": -1.32, "Si15": 1.86}, "work_function_eV": {"clean": 2.93, "with_it": 3.5}, "d_band_centre_of_the_bonded_atoms_when_clean_eV": 1.38, "largest_move_of_a_slab_atom_Å": 0.4, "wavenumbers_cm-1": "78 93 117 127 170 180 192 208 230 243 262 282 311 354 377 424 460 485 551 577 638 647 690 742 804 829 914 967 991 999 1003 1067 1095 1169 1180 1209 1229 1316 1345 1349 1386 1410 1419 1430 1477 1498 2024 2701 2922 2924 2971 3007 3024 3063", "poses_and_their_eV_above_it_on_the_structures_mesh": [["C to 1 Sc (×3); O to 1 Sc (×2); C to 2 Sc; H to 1 Sc (×3); Si to 2 Sc and 1 Si", 0.0], ["O to 1 Sc (×2); C to 1 Sc (×2); C to 2 Sc; H to 1 Sc (×3); Si to 2 Sc and 1 Si", 0.06], ["O to 1 Sc (×2); C to 1 Sc (×2); C to 2 Sc; H to 1 Sc (×3); Si to 2 Sc and 1 Si", 0.1], ["O to 1 Sc (×2); C to 1 Sc (×2); C to 2 Sc; Si to 3 Sc and 1 Si; H to 1 Sc; H to 2 Sc", 0.14], ["C to 1 Sc (×3); O to 1 Sc (×2); C to 2 Sc; H to 1 Sc (×3); Si to 2 Sc and 1 Si", 0.25]], "structure_Å": "C1 0.00 0.00 3.38; H2 -0.36 -0.57 4.25; H3 -0.89 0.25 2.77; H4 0.48 0.92 3.73; C5 0.94 -0.86 2.59; O6 0.38 -1.92 2.01; C7 2.31 -0.59 2.56; H8 2.62 0.31 3.11; C9 3.38 -1.44 2.02; C10 3.34 -2.86 2.56; H11 4.02 -3.60 2.04; H12 3.67 -2.87 3.61; H13 2.32 -3.26 2.49; O14 4.73 -0.98 2.22; Si15 5.37 0.62 1.93; H16 5.47 1.21 3.33; H17 6.89 0.00 1.98; H18 3.90 1.41 1.60; Sc(s) 2.11 -0.02 0.19; Sc(s) -0.36 -2.55 0.25; Sc(s) 4.78 -2.40 0.30; Si(s) 4.73 0.07 -0.68; Sc(s) 4.50 2.64 0.12; Sc(s) 7.37 0.15 0.06"}, "run_times": ["a search for a fragment's poses with the learned potential PET-MAD (82 atoms): 1,501 s on 16 vCPUs (Intel Xeon).", "relaxations with a learned potential, and not DFT (82 atoms): 48 s on one shared H100.", "rev-vdW-DF2 relaxation of a slab, 6 runs (64 to 82 atoms): 66 to 387 s each on 16 vCPUs (AMD EPYC, Intel Xeon).", "rev-vdW-DF2 single point on a slab, with a search for lower electronic states, 4 runs (64 to 82 atoms): 26 to 376 s each on 16 vCPUs (AMD EPYC, Intel Xeon).", "r²SCAN+rVV10 single point on a slab, with a search for lower electronic states, 2 runs (64 to 82 atoms): 99 to 172 s each on 16 vCPUs (AMD EPYC).", "optB88-vdW single point on a slab, with a search for lower electronic states, 2 runs (64 to 82 atoms): 34 to 127 s each on 16 vCPUs (AMD EPYC).", "RPBE single point on a slab, with a search for lower electronic states, 2 runs (64 to 82 atoms): 48 to 96 s each on 16 vCPUs (Intel Xeon).", "rev-vdW-DF2 force constants of an adsorbate by finite differences in the DFT code, 3 runs (82 atoms): 408 to 1,178 s each on 16 vCPUs (AMD EPYC, Intel Xeon)."]}